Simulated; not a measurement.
{"formula": "Sn2P2O7", "space_group": "P-1", "property": "orbital make-up of the electronic states", "method": {"name": "r²SCAN+rVV10, with Löwdin's projections of the states", "program": "our DFT code", "known_error": "In our tests on 61 crystals, our DFT code and VASP agreed within 0.05 eV on a centre and 1 point on a share nine times in ten, but another choice of orbitals often changes a share by 10 to 60% of itself, and typically moves a centre by 0.1 eV, or by 0.3 for an early metal's d and 0.7 for a metal's p."}, "notes": ["Our DFT code projects the states on free atoms' orbitals, made orthogonal by Löwdin's method, and our own script averages over energy, so counts and shares are approximate.", "A shell's centre is the mean energy of the middle 80% of its filled states, over all its element's atoms, and its marks are the means around their 10% and 90% points. Its count includes its share of the bonds, so a formally empty shell has one too.", "What a shell has below the lowest energy that is counted, as in the 2s bands of N, O and F, is left out, so its count can be short.", "Energies are from the valence-band top, and states are counted down to −12 eV, or −17 for Sn 5s. A shell may have gaps between its marks, so its centre is a mean and needn't be a level. Weight in a distant band can pull a mark far out, and the centre too.", "The shares of the highest filled and the lowest empty state are means over any states that are degenerate with them. Those within 0.3 eV can differ, since a flatter band nearby can outweigh that state.", "The rest of the states lies in shells that aren't named, such as most elements' outer s, or in no orbital, as between the atoms.", "These states are calculated without spin–orbit coupling, which would split Sn 5p.", "The remaining notes are on the crystal's structure and ground state.", "A crystal with this formula and space group has been made, but this one began from another, predicted structure, and needn't have the same arrangement of atoms.", "The gap in r²SCAN+rVV10 is typically 20 to 30% too narrow, by our tests."], "structure": {"cell": {"a": 7.007, "b": 7.091, "c": 8.328, "alpha": 98.64, "beta": 106.34, "gamma": 116.31}, "sites": [["Sn", "2i", 0.0472, 0.1941, 0.3351], ["Sn", "2i", 0.3293, 0.62, 0.8733], ["P", "2i", 0.1534, 0.8403, 0.1614], ["P", "2i", 0.4639, 0.6895, 0.3153], ["O", "2i", 0.0403, 0.2945, 0.7819], ["O", "2i", 0.1199, 0.7284, 0.9772], ["O", "2i", 0.1953, 0.0742, 0.1864], ["O", "2i", 0.3035, 0.5249, 0.3796], ["O", "2i", 0.2861, 0.1822, 0.5566], ["O", "2i", 0.3907, 0.8723, 0.2953], ["O", "2i", 0.4447, 0.5843, 0.1306]], "relaxed_in": "r²SCAN+rVV10", "starting_structure": "a calculated one from the Alexandria database"}, "values": {"filled_shells": {"Sn 5s": {"electrons_per_atom": 1.7, "centre_eV": -3.57, "lower_mark_eV": -8.9, "upper_mark_eV": -0.4}, "Sn 5p": {"electrons_per_atom": 1.1, "centre_eV": -3.81, "lower_mark_eV": -7.8, "upper_mark_eV": -0.6}, "P 3p": {"electrons_per_atom": 1.1, "centre_eV": -6.57, "lower_mark_eV": -9.9, "upper_mark_eV": -3.6}, "O 2p": {"electrons_per_atom": 5.0, "centre_eV": -4.25, "lower_mark_eV": -8.2, "upper_mark_eV": -1.9}}, "shares_within_0.3_eV_of_the_valence_band_top_percent": {"Sn 5s": 46, "O 2p": 36, "Sn 5p": 15, "P 3p": 1, "the rest": 3}, "shares_within_0.3_eV_of_the_conduction_band_bottom_percent": {"Sn 5p": 76, "O 2p": 9, "Sn 5s": 1, "P 3p": 1, "the rest": 13}, "shares_of_the_highest_filled_state_percent": {"Sn 5s": 46, "O 2p": 38, "Sn 5p": 14, "P 3p": 1, "the rest": 2}, "shares_of_the_lowest_empty_state_percent": {"Sn 5p": 76, "O 2p": 9, "the rest": 15}}, "ground_state": {"method": "r²SCAN+rVV10", "program": "our DFT code", "energy_above_hull_meV_per_atom": 9, "magnetic_order": "none"}, "notes_on_the_results": {"notes": ["The remaining notes are on the crystal's structure and ground state.", "The crystal lies 9 meV per atom above another structure of this formula, a measured one (COD 4000542) in space group P-1 too but with its atoms arranged differently."]}, "run_times": {"this_property": ["Our DFT code, r²SCAN+rVV10 single point with density of states (22 atoms, 80 k-points, 720-point k-mesh for the density of states): 75 s on 16 vCPUs (AMD EPYC)."]}}